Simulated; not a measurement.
{"formula": "Pt5CuZn6", "space_group": "Cmmm", "property": "orbital make-up of the electronic states", "method": {"name": "r²SCAN, with Löwdin's projections of the states", "program": "our DFT code", "known_error": "In our tests on 61 crystals, our DFT code and VASP agreed within 0.05 eV on a centre and 1 point on a share nine times in ten, but another choice of orbitals often changes a share by 10 to 60% of itself, and typically moves a centre by 0.1 eV, or by 0.3 for an early metal's d and 0.7 for a metal's p."}, "notes": ["Our DFT code projects the states on free atoms' orbitals, made orthogonal by Löwdin's method, and our own script averages over energy, so counts and shares are approximate.", "A shell's centre is the mean energy of the middle 80% of its filled states, over all its element's atoms, and its marks are the means around their 10% and 90% points. Its count includes its share of the bonds, so a formally empty shell has one too.", "In our tests against measurement (in arXiv:1505.05245 and arXiv:2007.11150), r²SCAN put the d states of Zn and Cd 1.6 to 3.2 eV too high.", "Energies are from the Fermi level, and states are counted down to −12 eV, or −17 for Zn 3d. A shell may have gaps between its marks, so its centre is a mean and needn't be a level. Weight in a distant band can pull a mark far out, and the centre too.", "Densities of states are of both spins, and are converged to about 5%, except beside narrow peaks and in dips. Those at the Fermi level are averaged over about 0.1 eV, so beside a steep edge they take in its tail.", "These states are calculated without spin–orbit coupling, which would split Pt 5d."], "caution": "Some of these results are doubtful; see the notes after them.", "values": {"filled_shells": {"Pt 5d": {"electrons_per_atom": 9.3, "centre_eV": -3.54, "lower_mark_eV": -6.3, "upper_mark_eV": -1.8}, "Cu 3d": {"electrons_per_atom": 9.8, "centre_eV": -3.23, "lower_mark_eV": -4.6, "upper_mark_eV": -2.3}, "Zn 3d": {"electrons_per_atom": 10.0, "centre_eV": -7.57, "lower_mark_eV": -8.1, "upper_mark_eV": -6.5}}, "states_at_the_fermi_level_per_eV_per_atom": 0.23, "mean_states_per_eV_per_atom_in_ranges_from_the_fermi_level": {"−1.5 to 0 eV": 0.29, "−0.3 to 0 eV": 0.23, "0 to 0.3 eV": 0.22, "0 to 1.5 eV": 0.27}, "shares_at_the_fermi_level_percent": {"Pt 5d": 31, "Cu 3d": 3, "Zn 3d": 2, "the rest": 64}, "states_at_the_fermi_level_per_eV_per_atom_of_its_element": {"Pt 5d": 0.17, "Cu 3d": 0.09, "Zn 3d": 0.008}}, "structure": {"cell": {"a": 3.973, "b": 11.946, "c": 7.048}, "sites": [["Pt", "2a", 0, 0, 0], ["Pt", "4i", 0, 0.3335, 0], ["Pt", "4j", 0, 0.3395, 0.5], ["Cu", "2d", 0, 0, 0.5], ["Zn", "4l", 0, 0.5, 0.249], ["Zn", "8n", 0, 0.167, 0.2513]], "relaxed_in": "r²SCAN", "starting_structure": "a calculated one from the Alexandria database"}, "ground_state": {"method": "r²SCAN", "program": "our DFT code", "energy_above_hull_meV_per_atom": 6, "magnetic_order": "none"}, "notes_on_the_results": {"notes": ["Within 1.5 eV of the Fermi level the density of states, per eV and atom and averaged over about 0.1 eV, is highest (0.49) at the lower end of that range. Within 1.5 eV of the Fermi level it is lowest (0.21) at +0.25 eV.", "The rest of the states lies in shells that aren't named, such as most elements' outer s, or in no orbital, as between the atoms. At the Fermi level it is so large that the named shells are a poor description. Most metals' empty p shells aren't projected on, so their neighbours' counts and shares take in part of that weight.", "The remaining notes are on the crystal's structure and ground state.", "Another structure of this formula, one built by analogy with a form of Mg₆Pt₅Cu, in space group P2/m, lies 6 meV per atom below the crystal."]}, "run_times": {"this_property": ["Our DFT code, r²SCAN single point with density of states (12 atoms, 500 k-points, 2,890-point k-mesh for the density of states): 44 s on 16 vCPUs (AMD EPYC)."]}}